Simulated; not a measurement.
{"formula": "CaMo2Si2C", "space_group": "P4/mmm", "property": "Bader charges", "method": {"name": "r²SCAN, with Bader's analysis of the density", "program": "our DFT code", "known_error": "In our tests on over 100 crystals, our DFT code's and VASP's mean charges of an element differed by 0.01 e in the median, and by about 0.3 e at most, in perchlorates, where our DFT code's match a calculation with all the electrons."}, "notes": ["A Bader charge is not an oxidation state: in a salt it's usually smaller, and in an alloy it also counts how the atoms share the space.", "Our own script averages the atoms' charges, and gives any maximum of the density on a bond between two like atoms of a non-metal or metalloid to those atoms.", "Electrons between the atoms, as in an electride, count as an atom's unless the density has a maximum there."], "structure": {"cell": {"a": 4.189, "c": 5.427}, "sites": [["Ca", "1a", 0, 0, 0], ["Mo", "2e", 0, 0.5, 0.5], ["Si", "2h", 0.5, 0.5, 0.2209], ["C", "1b", 0, 0, 0.5]], "relaxed_in": "r²SCAN", "starting_structure": "a calculated one from the Alexandria database"}, "values": {"mean_charges_e": {"Ca": 1.41, "Mo": 0.63, "Si": -0.6, "C": -1.47}, "mean_basin_volumes_Å3": {"Ca": 13.0, "Mo": 15.5, "Si": 19.8, "C": 11.7}}, "ground_state": {"method": "r²SCAN", "program": "our DFT code", "energy_above_hull_meV_per_atom": 69, "magnetic_order": "none"}, "run_times": {"this_property": ["Our DFT code, r²SCAN single point with Bader charges (6 atoms, 864 k-points): 12 s on 4 vCPUs (AMD EPYC)."]}}